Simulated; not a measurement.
{"formula": "La(OH)2F", "space_group": "P2_1/m", "property": "spin–orbit splittings at the band edges", "method": {"name": "r²SCAN with spin–orbit coupling", "program": "dft", "known_error": "In our tests on 11 semiconductors with no atom heavier than tellurium, r²SCAN's split-off energies were typically 5% under the measured ones (in Carrier and Wei, arXiv:cond-mat/0403409), while its gaps are usually too narrow, and its spin splittings have had only one test against measurement (Sakano et al., arXiv:1205.3005)."}, "notes": ["The bands, and so the gap, were made self-consistent with spin–orbit coupling, with no atom moved.", "The crystal has an inversion, which with time reversal keeps every level twofold, so no band's spins are split.", "The remaining notes are on the crystal's structure and ground state.", "The gap in r²SCAN is typically 20 to 30% too narrow, by our tests."], "values": {"r²SCAN_gap_without_the_coupling_eV": 5.11, "r²SCAN_gap_with_the_coupling_eV": 5.1, "valence_top_at": "Γ", "conduction_bottom_at": "Γ", "valence_spin_splitting_meV": 0, "valence_spin_splitting_coefficient_α_eV_Å": 0, "conduction_spin_splitting_meV": 0, "conduction_spin_splitting_coefficient_α_eV_Å": 0}, "structure": {"cell": {"a": 6.369, "b": 3.856, "c": 6.493, "beta": 120.32}, "sites": [["La", "2e", 0.162, 0.25, 0.3277], ["O", "2e", 0.108, 0.25, 0.917], ["O", "2e", 0.8044, 0.25, 0.3914], ["H", "2e", 0.2432, 0.25, 0.8899], ["H", "2e", 0.6415, 0.25, 0.2566], ["F", "2e", 0.5794, 0.25, 0.6806]], "relaxed_in": "r²SCAN", "starting_structure": "a calculated one, made by putting other elements into a structure from the Materials Project or the Crystallography Open Database and relaxing it with the learned potential PET-OMat"}, "ground_state": {"method": "r²SCAN", "program": "dft", "energy_above_hull_meV_per_atom": 0, "magnetic_order": "none"}, "notes_on_the_results": {"notes": ["Without the coupling, neither edge is a threefold level that lies clear of the other bands, so no split-off energy is given."]}, "run_times": {"this_property": ["r²SCAN+SOC single point with band energies (12 atoms, 72 k-points, with a search for the band edges over many further k-points): 11 s on 16 vCPUs (Intel Xeon)."]}}